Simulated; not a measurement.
{"material": "amorphous SiO₂/largely crystalline HfO₂ with an oxide layer of Tb, at 10.9×10¹⁴ cations/cm²", "family": "thinner and thicker dipole layers between amorphous silica and largely crystalline hafnia", "design": {"dopant": "Tb", "codopant": null, "share": 50, "cations": 12}, "added_cations_1e14_per_cm2": {"Tb": 10.88}, "method": "Learned potentials made this structure. NEP89 quenched the two films, and PET-MAD relaxed them, and then, with every mass set to 25 u, melted the middle of the stack at 5000 K, held it at 3200 K for 4.5 ps, cooled it to 1400 K in 9 ps and then to 100 K, and relaxed it. r²SCAN in our DFT code at 500 eV (PAW, Γ point, dipole correction) then relaxed it for up to 12 steps, towards 0.12 eV/Å. Atoms tagged 0 stayed where the potentials put them, and those tagged 2 moved as one body. The undoped stacks' and crystalline oxides' values were calculated beforehand in our DFT code, with the same PAW files. A threshold shift is the vacuum step of a blank, which is the same stack with a layer of HfO₂, less this stack's. The learned potential is poor for open 4f shells, so it melted Y in place of Tb, and only the DFT relaxation tells the two apart. There Tb is trivalent, with its 4f electrons held in the core, so their levels are left out of the gap. The blank's layer has as many cations as this one. What HSE06 adds to the blank is taken from a blank with eight. No cell was tested for whether bonds still join the silica to the hafnia.", "check_against_measurements": "At this dose the method failed its check. With La, Al and Y, mean shifts from the blank were 0.37 V off, where predicting no shift gives 0.29, though the three came out in the measured order. From the stack with no layer, which wasn't the check's zero, they were 0.20 V off. The measured values were interpolated or scaled from other doses, and the other elements and quantities are unchecked at this one. No measured shift was compared for Tb.", "limits": "There is no silicon channel, gate metal or fixed charge, and the layer was put at the interface by hand. The potentials have no explicit long-range electrostatics. PET-MAD's energies favour large dipoles more than r²SCAN's do, so it probably exaggerates differences between layers. The slab's free faces can set its gap. The melt's height is fixed by an assumed volume for each oxide, which the added thickness mostly repeats.", "note": "This is one small glass. Its step scatters from glass to glass by 0.6 to 1.2 V, depending on the layer, so only the mean of many is a prediction. A state's shares are as our DFT code divides it among the atoms, and another division would give other shares.", "caution": "Some of these results are doubtful; see the notes after them.", "zero_of_the_shifts": "The blank only adds HfO₂ to HfO₂, which should shift nothing, yet its vacuum step lies 0.41 ± 0.05 V from that of the stack with no layer, for an unknown cause. So the zero of these shifts is unsure by about that much, and those from the blank were mostly more negative than the measured ones.", "threshold_shift_of_all_cells_V": {"mean": -0.633, "standard_error": 0.089, "cells": 128, "mean_from_the_stack_with_no_layer": -0.223}, "r2SCAN": {"vacuum_step_hafnia_less_silica_eV": -0.413, "slab_gap_eV": 3.986, "highest_filled_state_shares": {"O": 0.95, "Si": 0.0, "Hf": 0.05, "Tb": 0.0}, "lowest_empty_state_shares": {"O": 0.55, "Si": 0.03, "Hf": 0.02, "Tb": 0.4}, "threshold_shift_V": -1.112, "largest_force_left_eV_per_angstrom": 0.102, "dopants": {"Tb": {"effective_coordination_number": 4.78, "oxygen_bond_angstrom": 2.251, "share_of_its_oxygens_on_Si": 0.69, "share_of_its_oxygens_on_Hf": 0.28}}, "Si_O_Si_bridges": 36, "oxygens_on_one_Si": 24, "O_O_bonds": 0}, "structure_from_the_learned_potentials": {"cell_angstrom": [10.5, 10.5, 30.0], "elements": "O O Si Si O O O O O Si O O O Si Si Si O O Si O Si O O Si O Si O Si O O O O O O O Si Si O Si O Si Si Si O O O Si Si O Si O O O O Si O O Si O O O O O O Si O O O O O Si O Hf O O O O Hf Hf Hf O O O O O Hf O Hf O Hf O O O O Hf Hf O O Hf O O O Hf Hf Hf O O O O Hf O O Hf O O Hf Hf O O O O O O O O Hf O Hf O O O O Hf O O O Hf Hf O Hf O O Hf O Tb Tb O Tb O Tb Tb O O O O O Tb O O O Tb Tb Tb Tb O O O O O O Tb O Tb O", "tags": "010111000101001111101011001110110110000000100001010000011011101101010011221212221111212121112222121211121222112221121122122111121112122122211212111111111111111111111111111111", "positions_angstrom": [[4.548, 9.423, 6.08], [9.904, 3.549, 9.105], [1.286, 8.733, 8.689], [0.592, 2.426, 9.62], [6.891, 4.02, 15.075], [3.48, 0.487, 10.17], [8.358, 1.677, 8.25], [8.595, 7.397, 7.543], [8.01, 4.345, 7.355], [4.269, 6.843, 10.04], [7.079, 8.586, 5.59], [2.567, 5.199, 15.205], [4.397, 6.359, 8.467], [4.321, 5.8, 6.97], [6.038, 7.02, 12.303], [7.254, 3.066, 13.806], [8.77, 8.561, 10.004], [7.151, 6.114, 13.091], [2.077, 10.083, 13.898], [0.946, 1.65, 8.232], [9.266, 7.318, 9.054], [2.76, 8.645, 8.001], [5.917, 1.281, 9.466], [4.619, 2.703, 12.355], [8.089, 6.135, 5.364], [7.242, 4.876, 6.011], [6.854, 8.427, 11.961], [4.336, 1.73, 9.591], [4.011, 8.431, 10.399], [6.336, 0.711, 5.108], [5.644, 6.43, 10.813], [3.009, 6.094, 10.728], [6.229, 2.314, 7.147], [7.628, 8.687, 15.187], [3.484, 3.59, 13.177], [0.662, 1.818, 6.621], [0.393, 9.435, 6.014], [3.767, 2.085, 8.082], [6.037, 2.273, 5.55], [2.039, 2.406, 6.045], [8.977, 3.139, 7.819], [6.831, 1.205, 8.148], [2.963, 9.619, 10.828], [0.237, 0.528, 5.715], [6.647, 10.227, 7.527], [4.456, 2.57, 5.409], [3.451, 2.866, 6.664], [8.452, 8.699, 11.633], [1.895, 8.942, 5.572], [3.353, 5.451, 16.641], [9.952, 2.892, 6.536], [6.951, 3.549, 5.038], [3.434, 4.455, 6.947], [9.718, 8.455, 5.421], [8.378, 7.651, 5.956], [4.371, 2.87, 10.74], [1.808, 3.392, 9.958], [3.227, 8.516, 6.427], [10.497, 1.65, 10.878], [3.1, 3.955, 17.346], [4.734, 6.99, 13.262], [3.613, 6.975, 6.1], [7.326, 7.481, 17.391], [7.428, 1.511, 14.235], [6.135, 9.835, 6.03], [9.192, 5.975, 9.942], [0.512, 7.299, 8.865], [1.328, 1.068, 13.954], [0.296, 9.447, 7.627], [5.799, 5.492, 6.404], [7.13, 9.004, 16.75], [1.495, 9.334, 10.14], [1.533, 0.13, 23.432], [5.368, 8.884, 22.953], [9.052, 5.448, 19.078], [0.164, 0.134, 24.905], [1.272, 7.028, 21.26], [9.37, 1.88, 24.532], [1.532, 7.13, 23.431], [9.37, 8.878, 24.535], [3.693, 8.934, 19.081], [3.997, 3.624, 21.063], [1.221, 8.809, 19.416], [6.521, 0.224, 21.229], [5.413, 7.133, 24.911], [7.716, 7.156, 19.52], [8.225, 0.13, 24.961], [5.136, 5.396, 20.856], [2.645, 1.88, 23.148], [10.395, 5.386, 20.772], [9.228, 0.131, 21.048], [1.257, 0.196, 21.254], [0.165, 7.133, 24.906], [8.224, 3.631, 24.959], [4.117, 8.879, 24.536], [6.781, 7.13, 23.437], [9.027, 1.773, 19.139], [0.117, 5.386, 22.948], [2.464, 0.158, 19.567], [7.893, 1.88, 23.149], [0.419, 2.912, 16.364], [8.949, 8.859, 19.329], [7.769, 3.656, 19.55], [1.532, 3.63, 23.432], [5.087, 8.925, 20.818], [8.224, 7.129, 24.962], [5.413, 0.132, 24.91], [7.894, 5.381, 23.148], [7.897, 3.725, 17.487], [5.111, 1.899, 20.793], [7.895, 8.88, 23.149], [5.413, 3.632, 24.911], [4.117, 5.38, 24.537], [2.574, 9.643, 12.393], [1.29, 3.629, 21.23], [4.118, 1.879, 24.538], [7.784, 0.069, 19.544], [6.508, 7.129, 21.248], [0.118, 8.884, 22.949], [5.367, 5.385, 22.954], [3.97, 7.217, 21.016], [0.164, 3.632, 24.904], [2.972, 3.631, 24.959], [9.177, 6.134, 15.408], [9.217, 7.064, 21.022], [10.343, 1.873, 20.852], [6.516, 3.61, 21.284], [6.782, 0.129, 23.438], [3.981, 0.125, 21.013], [6.387, 2.058, 19.155], [3.65, 1.892, 19.26], [2.973, 0.13, 24.96], [2.521, 7.107, 19.569], [0.117, 1.885, 22.946], [2.646, 8.88, 23.145], [2.826, 6.871, 17.309], [9.369, 5.38, 24.534], [6.781, 3.631, 23.437], [5.366, 1.886, 22.953], [2.594, 3.666, 19.55], [8.934, 10.019, 12.408], [2.972, 7.13, 24.958], [10.322, 8.826, 20.843], [2.645, 5.38, 23.147], [9.743, 4.733, 17.007], [9.035, 5.376, 12.111], [1.032, 8.991, 14.518], [1.07, 5.333, 10.05], [6.448, 8.932, 19.37], [9.804, 1.408, 12.832], [2.861, 5.662, 13.005], [0.738, 5.352, 12.18], [4.613, 2.035, 15.734], [6.493, 5.332, 19.343], [1.1, 1.91, 19.234], [8.718, 3.403, 13.094], [9.598, 8.078, 14.463], [4.582, 1.192, 12.868], [5.549, 9.414, 16.5], [7.969, 10.276, 17.372], [3.368, 9.042, 16.828], [10.477, 1.159, 17.456], [2.581, 2.783, 15.258], [5.513, 0.367, 14.594], [4.984, 5.468, 16.425], [9.332, 7.538, 12.396], [9.253, 3.638, 20.957], [3.718, 5.396, 19.386], [1.185, 5.348, 19.178], [6.113, 3.32, 12.657], [5.726, 3.354, 16.991], [1.95, 0.1, 17.492], [6.849, 6.226, 15.355], [3.392, 10.028, 14.852]]}, "structure_after_r2SCAN": {"cell_angstrom": [10.5, 10.5, 30.0], "elements": "O O Si Si O O O O O Si O O O Si Si Si O O Si O Si O O Si O Si O Si O O O O O O O Si Si O Si O Si Si Si O O O Si Si O Si O O O O Si O O Si O O O O O O Si O O O O O Si O Hf O O O O Hf Hf Hf O O O O O Hf O Hf O Hf O O O O Hf Hf O O Hf O O O Hf Hf Hf O O O O Hf O O Hf O O Hf Hf O O O O O O O O Hf O Hf O O O O Hf O O O Hf Hf O Hf O O Hf O Tb Tb O Tb O Tb Tb O O O O O Tb O O O Tb Tb Tb Tb O O O O O O Tb O Tb O", "tags": "010111000101001111101011001110110110000000100001010000011011101101010011221212221111212121112222121211121222112221121122122111121112122122211212111111111111111111111111111111", "positions_angstrom": [[4.548, 9.423, 6.08], [9.921, 3.542, 9.093], [1.286, 8.733, 8.689], [0.591, 2.408, 9.618], [7.032, 3.952, 14.85], [3.456, 0.522, 10.129], [8.358, 1.677, 8.25], [8.595, 7.397, 7.543], [8.01, 4.345, 7.355], [4.322, 6.883, 10.008], [7.079, 8.586, 5.59], [2.626, 5.072, 15.046], [4.397, 6.359, 8.467], [4.321, 5.8, 6.97], [6.102, 7.066, 12.219], [7.411, 3.024, 13.596], [8.786, 8.569, 9.958], [7.202, 6.109, 12.937], [2.239, 10.024, 13.818], [0.946, 1.65, 8.232], [9.278, 7.309, 9.039], [2.76, 8.645, 8.001], [5.918, 1.251, 9.46], [4.797, 2.665, 12.207], [8.089, 6.135, 5.364], [7.242, 4.876, 6.011], [6.921, 8.487, 11.935], [4.349, 1.736, 9.564], [4.074, 8.476, 10.307], [6.336, 0.711, 5.108], [5.726, 6.5, 10.72], [3.074, 6.124, 10.684], [6.229, 2.314, 7.147], [7.838, 8.646, 14.89], [3.681, 3.49, 13.101], [0.662, 1.818, 6.621], [0.393, 9.435, 6.014], [3.767, 2.085, 8.082], [6.037, 2.273, 5.55], [2.039, 2.406, 6.045], [8.977, 3.139, 7.819], [6.831, 1.205, 8.148], [3.008, 9.625, 10.756], [0.237, 0.528, 5.715], [6.647, 10.227, 7.527], [4.456, 2.57, 5.409], [3.451, 2.866, 6.664], [8.526, 8.699, 11.592], [1.895, 8.942, 5.572], [3.549, 5.341, 16.376], [9.952, 2.892, 6.536], [6.951, 3.549, 5.038], [3.434, 4.455, 6.947], [9.718, 8.455, 5.421], [8.378, 7.651, 5.956], [4.426, 2.938, 10.633], [1.818, 3.343, 9.986], [3.227, 8.516, 6.427], [10.489, 1.575, 10.817], [3.409, 3.811, 17.048], [4.78, 7.051, 13.143], [3.613, 6.975, 6.1], [7.627, 7.422, 17.068], [7.654, 1.462, 13.958], [6.135, 9.835, 6.03], [9.208, 5.953, 9.889], [0.512, 7.299, 8.865], [1.371, 0.922, 13.898], [0.296, 9.447, 7.627], [5.799, 5.492, 6.404], [7.332, 8.935, 16.448], [1.515, 9.336, 10.129], [1.85, 0.08, 23.014], [5.685, 8.835, 22.534], [9.33, 5.425, 18.734], [0.482, 0.084, 24.486], [1.578, 6.971, 20.834], [9.688, 1.83, 24.114], [1.85, 7.08, 23.012], [9.688, 8.829, 24.116], [3.977, 8.874, 18.693], [4.308, 3.563, 20.674], [1.509, 8.757, 18.959], [6.828, 0.183, 20.82], [5.73, 7.083, 24.492], [8.029, 7.102, 19.161], [8.542, 0.08, 24.542], [5.434, 5.338, 20.445], [2.962, 1.83, 22.73], [10.695, 5.338, 20.377], [9.537, 0.074, 20.65], [1.566, 0.132, 20.837], [0.483, 7.083, 24.487], [8.542, 3.581, 24.541], [4.435, 8.829, 24.118], [7.099, 7.081, 23.019], [9.319, 1.719, 18.761], [0.435, 5.336, 22.529], [2.787, 0.119, 19.176], [8.21, 1.831, 22.73], [0.705, 2.848, 16.046], [9.252, 8.809, 18.921], [8.094, 3.617, 19.155], [1.85, 3.581, 23.013], [5.381, 8.869, 20.411], [8.542, 7.08, 24.543], [5.731, 0.082, 24.491], [8.211, 5.332, 22.729], [8.264, 3.713, 17.11], [5.426, 1.848, 20.396], [8.213, 8.83, 22.73], [5.731, 3.582, 24.493], [4.434, 5.33, 24.119], [2.658, 9.575, 12.317], [1.592, 3.583, 20.845], [4.435, 1.829, 24.119], [8.079, 0.017, 19.161], [6.811, 7.072, 20.84], [0.436, 8.835, 22.53], [5.684, 5.335, 22.535], [4.28, 7.164, 20.615], [0.482, 3.582, 24.485], [3.29, 3.581, 24.541], [9.424, 6.048, 15.055], [9.53, 7.034, 20.647], [10.64, 1.819, 20.46], [6.831, 3.563, 20.874], [7.1, 0.08, 23.019], [4.29, 0.072, 20.621], [6.692, 2.027, 18.75], [3.968, 1.832, 18.875], [3.29, 0.08, 24.541], [2.824, 7.059, 19.184], [0.435, 1.835, 22.528], [2.964, 8.831, 22.726], [3.012, 6.769, 17.009], [9.686, 5.33, 24.115], [7.099, 3.581, 23.019], [5.684, 1.836, 22.535], [2.882, 3.587, 19.19], [9.083, 9.966, 12.382], [3.289, 7.08, 24.54], [10.637, 8.785, 20.421], [2.962, 5.331, 22.728], [10.154, 4.716, 16.682], [9.128, 5.364, 12.05], [1.422, 8.823, 14.575], [1.151, 5.329, 9.994], [6.74, 8.886, 18.969], [9.886, 1.383, 12.815], [2.979, 5.578, 12.926], [0.854, 5.366, 12.11], [5.0, 1.918, 15.471], [6.764, 5.263, 18.917], [1.404, 1.869, 18.858], [8.878, 3.395, 12.953], [9.864, 8.044, 14.317], [4.828, 1.123, 12.602], [5.735, 9.238, 16.181], [8.158, 10.235, 17.013], [3.518, 8.933, 16.454], [10.75, 1.093, 17.09], [2.885, 2.529, 15.08], [5.812, 0.219, 14.299], [5.155, 5.419, 16.116], [9.43, 7.523, 12.28], [9.565, 3.587, 20.56], [3.983, 5.335, 19.011], [1.435, 5.226, 18.738], [6.295, 3.289, 12.431], [5.976, 3.278, 16.766], [2.266, 0.138, 17.111], [7.076, 6.148, 15.182], [3.611, 10.21, 14.642]]}, "notes_on_the_results": {"known_limit": "Where our DFT code holds a lanthanide's 4f shell in the core, it uses pslibrary's PAW files with an added f projector. That projector was set by agreement with VASP, so a repeat in VASP isn't wholly independent. "}, "run_times": ["melt and quench of 2 cells with the learned potential PET-MAD, 64 runs (174 atoms): 2,714 to 5,619 s each on 4 vCPUs (AMD EPYC, Intel Xeon).", "r²SCAN relaxation in our DFT code, 128 runs (174 atoms): 144 to 793 s each on 16 vCPUs (AMD EPYC, Intel Xeon).", "HSE06 single point in our DFT code, 4 runs (174 atoms): 538 to 1,112 s each on 16 vCPUs (AMD EPYC, Intel Xeon)."]}